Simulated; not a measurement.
{"formula": "Cs2NaFeCl6", "space_group": "Fm-3m", "property": "the optical frequencies, with the atoms that move in each", "method": {"name": "lattice dynamics at Γ, starting from the crystal as relaxed in PBE", "program": "our DFT code", "run_in": "PBE", "as_run": ["Our DFT code calculated the vibrations at Γ by perturbation theory in PBE, for the relaxed crystal, in its magnetic order and averaged over that order's domains."], "in_general": "The harmonic frequencies at the zone centre of the primitive cell are calculated in the ground state's own method and magnetic order, for a metal or an insulator. They leave out the longitudinal shift, anharmonicity and the rest of the zone, so they can't show that a crystal is stable. Against 15 or more crystals' measurements, r²SCAN's and HSE06's highest frequency was typically 2 or 3% off, more if soft. Our DFT code gives the force constants, or VASP the forces on displaced atoms, from which our own scripts take them. The scripts impose the crystal's symmetry and the acoustic sum rule, and find the modes."}, "notes": ["Our DFT code calculated the vibrations at Γ by perturbation theory in PBE, for the relaxed crystal, in its magnetic order and averaged over that order's domains."], "values": {"lowest_optical_vibration_at_Γ_in_cm⁻¹": 45, "highest_vibration_at_Γ_without_the_longitudinal_shift_in_cm⁻¹": 266}, "structure": {"cell": {"a": 10.523}, "sites": [["Cs", "8c", 0.25, 0.25, 0.25], ["Na", "4a", 0, 0, 0], ["Fe", "4b", 0.5, 0.5, 0.5], ["Cl", "24e", 0.27, 0, 0]], "relaxed_in": "PBE", "starting_structure": "a measured one from the Crystallography Open Database"}, "notes_on_the_results": {"notes": ["Optical vibrations at Γ in cm⁻¹, each with the element that has the largest share of its kinetic energy: 45 (×3, 100% Cl), 46 (×3, 100% Cs), 57 (×3, 52% Cs), 96 (×3, 100% Cl), 111 (×3, 64% Na), 144 (×2, 100% Cl), 148 (×3, 100% Cl), 172 (×3, 40% Cl), 219 (×3, 62% Cl), 266 (100% Cl). In a polar crystal these are the transverse frequencies.", "Each element's frequency in cm⁻¹, if one of its atoms moved in every primitive cell, all in step, with the other atoms held, as a root mean square over sites and directions: Cs 44, Na 128, Fe 170 and Cl 139. The root mean square of all the frequencies at Γ, with the three acoustic ones as zero, is 129 cm⁻¹."]}, "run_times": {"this_calculation": ["Our DFT code, PBE DFPT Γ-point phonons with their ground state, 2 runs (20 atoms, spin-polarised): 9.4 min (36 k-points) and 32 min (150 k-points) on 16 vCPUs (AMD EPYC)."]}}